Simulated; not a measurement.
{"formula": "VPd2Pt", "space_group": "P2_1/m", "property": "Bader charges", "method": {"name": "r²SCAN, with Bader's analysis of the density", "program": "our DFT code", "known_error": "In our tests on over 100 crystals, our DFT code's and VASP's mean charges of an element differed by 0.01 e in the median, and by about 0.3 e at most, in perchlorates, where our DFT code's match a calculation with all the electrons."}, "notes": ["Sites are numbered by element in the order of the structure's list, and are given only where an element's atoms differ by 0.05 e or more.", "A Bader charge is not an oxidation state: in a salt it's usually smaller, and in an alloy it also counts how the atoms share the space.", "Our own script averages the atoms' charges, and gives any maximum of the density on a bond between two like atoms of a non-metal or metalloid to those atoms.", "Electrons between the atoms, as in an electride, count as an atom's unless the density has a maximum there.", "The values leave out spin–orbit coupling.", "The remaining notes are on the crystal's structure and ground state.", "r²SCAN can give a metal moments that are too large, or that the real one lacks, and can choose the wrong order."], "values": {"mean_charges_e": {"V": 1.36, "Pd": -0.26, "Pt": -0.83}, "charges_of_unlike_sites_e": {"Pd1": -0.31, "Pd2": -0.22}, "mean_basin_volumes_Å3": {"V": 9.4, "Pd": 15.6, "Pt": 18.5}}, "structure": {"cell": {"a": 5.275, "b": 4.25, "c": 5.423, "beta": 103.9}, "sites": [["V", "2e", 0.1285, 0.25, 0.2781], ["Pd", "2e", 0.6353, 0.25, 0.4164], ["Pd", "2e", 0.6553, 0.25, 0.9123], ["Pt", "2e", 0.1292, 0.25, 0.7774]], "relaxed_in": "r²SCAN", "starting_structure": "a calculated one from the Alexandria database"}, "ground_state": {"method": "r²SCAN", "program": "our DFT code", "energy_above_hull_meV_per_atom": 50, "magnetic_order": "antiferromagnetic"}, "run_times": {"this_property": ["Our DFT code, r²SCAN single point with Bader charges (8 atoms, 720 k-points, spin-polarised): 2.5 min on 16 vCPUs (Intel Xeon)."]}}